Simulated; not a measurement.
{"formula": "CeAsO3", "space_group": "P2_1/c", "property": "electric field gradients and quadrupole couplings", "method": {"name": "r²SCAN+U (U = 1 eV on Ce)", "program": "dft", "known_error": "In our tests on 74 crystals, none a known magnet or with a U, 83 quadrupole couplings lay typically 10% from the measured ones, but small ones can be far off, and in four salts with nearly degenerate d orbitals Fe's Mössbauer splittings were mostly 1.6 to 3 times too large."}, "notes": ["The gradients are for atoms at rest. Vzz is the tensor's principal value of largest size. A coupling is the size of eQVzz/h, for the isotope's tabulated quadrupole moment Q (Stone, IAEA, INDC(NDS)-0833, 2021). A site's number counts its element's sites in the structure's order.", "Spin–orbit coupling is left out, which can move the gradients at and beside Ce. In our tests it moved some heavy elements' by next to nothing, and Bi's in Bi₂Se₃ by over half.", "The gradients are those of the magnetic state, whose order, uneven filling of the orbitals or slight distortion can give a site a gradient or an asymmetry that the structure's symmetry forbids. Where it makes a site's atoms differ, the largest is given. An NQR line leaves out the hyperfine field of that order, which would split it.", "The remaining notes are on the crystal's structure and ground state.", "In our tests on UO₂, CeO₂ and CeF₃, the gap in r²SCAN+U was about 1 to 3 eV too narrow (against the measured gaps in Chen and Kaltsoyannis, J. Phys. Chem. C 126, 11426, 2022; Lukens et al., Chemical Science, 2023; and Itoh et al., Journal of Luminescence, 2009).", "r²SCAN+U can choose the wrong magnetic order, or give one to a crystal that really has none."], "caution": "The crystal's structure or ground state is in some doubt; see the notes after the results.", "values": {"sites": {"Ce1": {"Vzz_1e21_V_per_m2": null}, "Ce2": {"Vzz_1e21_V_per_m2": null}, "As1": {"Vzz_1e21_V_per_m2": -27.3, "asymmetry": 0.16, "Vzz_axis": "at 52° to its shortest bond (to O)", "isotope": "75As", "quadrupole_coupling_size_MHz": 205, "highest_NQR_line_MHz": 103}, "As2": {"Vzz_1e21_V_per_m2": -26.6, "asymmetry": 0.24, "Vzz_axis": "at 56° to its shortest bond (to O)", "isotope": "75As", "quadrupole_coupling_size_MHz": 200, "highest_NQR_line_MHz": 101}, "O1": {"Vzz_1e21_V_per_m2": 8.06, "asymmetry": 0.1, "isotope": "17O", "quadrupole_coupling_size_MHz": 4.99, "highest_NQR_line_MHz": 1.49}, "O2": {"Vzz_1e21_V_per_m2": 7.95, "asymmetry": 0.29, "isotope": "17O", "quadrupole_coupling_size_MHz": 4.92, "highest_NQR_line_MHz": 1.45}, "O3": {"Vzz_1e21_V_per_m2": 8.1, "asymmetry": 0.03, "isotope": "17O", "quadrupole_coupling_size_MHz": 5.01, "highest_NQR_line_MHz": 1.5}, "O4": {"Vzz_1e21_V_per_m2": 8.08, "asymmetry": 0.21, "isotope": "17O", "quadrupole_coupling_size_MHz": 5.0, "highest_NQR_line_MHz": 1.49}, "O5": {"Vzz_1e21_V_per_m2": 8.44, "asymmetry": 0.11, "isotope": "17O", "quadrupole_coupling_size_MHz": 5.23, "highest_NQR_line_MHz": 1.56}, "O6": {"Vzz_1e21_V_per_m2": 9.03, "asymmetry": 0.1, "isotope": "17O", "quadrupole_coupling_size_MHz": 5.59, "highest_NQR_line_MHz": 1.67}}}, "structure": {"cell": {"a": 9.097, "b": 7.835, "c": 8.286, "beta": 103.49}, "sites": [["Ce", "4e", 0.0123, 0.1881, 0.343], ["Ce", "4e", 0.4033, 0.1638, 0.7761], ["As", "4e", 0.205, 0.5173, 0.5485], ["As", "4e", 0.3122, 0.5896, 0.9379], ["O", "4e", 0.1115, 0.6076, 0.9114], ["O", "4e", 0.1321, 0.1726, 0.1173], ["O", "4e", 0.1557, 0.0322, 0.8321], ["O", "4e", 0.3125, 0.1364, 0.4577], ["O", "4e", 0.3805, 0.6339, 0.148], ["O", "4e", 0.395, 0.0383, 0.0887]], "relaxed_in": "r²SCAN+U (U = 1 eV on Ce)", "starting_structure": "a calculated one from the Materials Project"}, "ground_state": {"method": "r²SCAN+U", "program": "dft", "energy_above_hull_meV_per_atom": 6, "magnetic_order": "ferromagnetic", "kind_of_order_is_decided_in_this_method": false}, "notes_on_the_results": {"notes": ["In 10²¹ V/m², Vzz comes out as +13.2 (asymmetry 0.47) at Ce1 and −8.69 (asymmetry 0.67) at Ce2. That isn't given as a value, since the f shell may be partly filled, and this calculation can't be relied on for which of its orbitals are filled.", "By Löwdin's projections, As1's p orbital along the axis of Vzz holds 1.03 electrons, and the two across it 0.63 each on average; As2's p orbital along the axis of Vzz holds 1.04 electrons, and the two across it 0.63 each on average. These counts move charge from anions to cations, so they compare only between sites with like neighbours, and to about 0.03 electron. In our tests such counts followed large changes of a gradient, but not always those of about 10%.", "The remaining notes are on the crystal's structure and ground state.", "Learned potentials relaxed some other structures of this formula and put them higher, and DFT didn't calculate them, so one may still be lower.", "The magnetic order is undecided, since the lowest states are too close to rank with confidence.", "The electrons with a U may settle in several states, and this is the lowest that a search found in this cell."]}, "run_times": {"this_property": ["r²SCAN+U single point with electric field gradients (40 atoms, 72 k-points, spin-polarised): 3.6 min on 16 vCPUs (AMD EPYC).", "r²SCAN+U single point (40 atoms, 72 k-points, spin-polarised): 3.8 min on 16 vCPUs (AMD EPYC).", "Together these used 2.0 vCPU-hours."]}}